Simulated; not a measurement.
{"formula": "Ge3SeS2", "space_group": "P2_1/m", "property": "point defect", "of": {"defect": "N on Se's site"}, "method": {"name": "r²SCAN+rVV10 supercell at one k-point, searched from several starting structures in PBEsol, corrected for its size, and set against HSE06's band edges", "program": "VASP 6.6.1, with our DFT code for the band edges and the permittivity, and pydefect 0.10.1 for the correction", "known_error": "Twenty-four acceptors' levels were 0.26 eV from measured ones on average, and mostly too deep; formation energies were 0.5 eV off for Schottky and Frenkel pairs, nearly all in halides, and a like calculation of neutral oxygen vacancies was 0.8 eV off."}, "notes": ["Charges from +1 to −1 were calculated, in a supercell of 72 atoms whose images lie 11.6 Å apart. There, at one mean-value k-point, away from Γ, VASP relaxed ten defect structures with PBEsol, and then, with r²SCAN+rVV10, the best at each charge that the defect held. A relaxation stops, often at its first step in the second functional, once it is predicted to gain under 4 meV more in the first or 8 meV in the second, and that gain is counted. One that runs out of steps may have up to 50 meV left. The size correction (after Kumagai and Oba) uses a static permittivity of 18 to 32 by axis.", "Only the nearest neighbours are listed, so longer bonds may be left out."], "caution": "Some of these results are doubtful; see the notes after them.", "structure": {"cell": {"a": 5.785, "b": 3.664, "c": 12.435, "beta": 98.87}, "sites": [["Ge", "2e", 0.1215, 0.25, 0.1519], ["Ge", "2e", 0.255, 0.25, 0.4931], ["Ge", "2e", 0.3393, 0.25, 0.8312], ["Se", "2e", 0.5227, 0.25, 0.2841], ["S", "2e", 0.7333, 0.25, 0.9491], ["S", "2e", 0.9478, 0.25, 0.6117]], "relaxed_in": "r²SCAN+rVV10", "starting_structure": "a calculated one from the Alexandria database"}, "values": {"host_band_gap_eV": 0.9, "stable_charges": [0, -1], "transition_levels": [{"charges": "0/-1", "above_valence_band_eV": 0.02, "below_conduction_band_eV": 0.88, "kind": "shallow acceptor"}], "formation_energy_with_fermi_level_at_valence_band_top_eV": {"0": 1.6, "-1": 1.62}, "formation_energy_with_fermi_level_in_mid_gap_eV": 1.17, "growth_for_these_energies": {"favours_the_defect": "most", "chemical_potentials_from_elements_at_0_K_eV": {"N": -1.03, "Se": -0.48}, "in_equilibrium_with": ["the phases into which the crystal would decompose, in its place", "elemental Ge", "N₂ gas at 1000 K and 1 bar", "solid GeSe from Alexandria"]}}, "ground_state": {"method": "r²SCAN+rVV10", "program": "our DFT code", "energy_above_hull_meV_per_atom": 64, "magnetic_order": "none"}, "notes_on_the_results": {"notes": ["Aligned by the mean electrostatic potential, HSE06's valence-band top lies 0.14 eV below r²SCAN+rVV10's, and its conduction-band bottom 0.19 eV above r²SCAN+rVV10's, whose gap is 0.57 eV with the supercell's settings. Unless it is said below, a deep level stays put while those edges move, so its depth changes by that edge's shift.", "The level (0/−1) is shallow: no deeper state of its hole was found by a search that began in PBEsol, and a hydrogen-like model with a calculated band mass of 0.74 free-electron masses binds it by roughly 0.017 eV.", "At a charge of −1, it has 4 Ge at 2.00 to 2.05 Å, where Se had 3 Ge at 2.53 to 2.63 Å, and lies 0.6 Å off the site, and one Ge atom has moved 1.4 Å towards the defect's site.", "These energies put the crystal 64 meV per atom above its competing phases of other formulas, so it is taken as level with them, which narrows the chemical potentials' range or fixes them.", "N₂ is taken as no richer than at 1000 K and 1 bar, and all else is at 0 K. No growth is in equilibrium with so unstable a crystal. Its own atoms' chemical potentials are on average 0.06 eV higher than those that are used, and one element's may be many times that, which would shift the formation energies, but not the levels.", "The remaining notes are on the crystal's structure and ground state.", "At its size, the gap in r²SCAN+rVV10 is typically 20 to 40% too narrow, by our tests, and can be under half the real one."]}, "run_times": {"this_property": ["Our DFT code, r²SCAN single point, 2 runs (12 atoms): 9 s (40 k-points) and 20 s (144 k-points) on 4 vCPUs (AMD EPYC).", "Our DFT code, r²SCAN single point with band energies (12 atoms, 100 k-points, bands at 148 k-points): 15 s on 16 vCPUs (AMD EPYC).", "Our DFT code, r²SCAN single point with band energies, 2 runs (12 atoms, 100 k-points): 17 s (bands at 22 k-points) and 17 s (bands at 30 k-points) on 4 vCPUs (AMD EPYC).", "Our DFT code, HSE06 single point with band energies (12 atoms, 70 k-points, bands at 6 k-points): 3.4 min on 16 vCPUs (AMD EPYC).", "Our DFT code, r²SCAN single point with band energies (12 atoms, 70 k-points, bands at 4 k-points): 19 s on 4 vCPUs (AMD EPYC).", "Our DFT code, r²SCAN DFPT Γ-point phonons, permittivity and Born charges with their ground state (12 atoms, 100 k-points, further k-points of its own for the field's response): 1.7 min on 16 vCPUs (AMD EPYC).", "pydefect, finite-size charge corrections, 8 runs: 2 to 3 s each on 4 vCPUs (AMD EPYC), summing to 20 s.", "Its runs, timed or not, include those on the perfect crystal, and any on an element, but not those behind its hull of competing phases."]}}